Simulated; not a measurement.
{"formula": "Ba2SrSbO6", "space_group": "Fm-3m", "property": "orbital make-up of the electronic states", "method": {"name": "r²SCAN, with Löwdin's projections of the states", "program": "our DFT code", "known_error": "In our tests on 61 crystals, our DFT code and VASP agreed within 0.05 eV on a centre and 1 point on a share nine times in ten, but another choice of orbitals often changes a share by 10 to 60% of itself, and typically moves a centre by 0.1 eV, or by 0.3 for an early metal's d and 0.7 for a metal's p."}, "notes": ["Our DFT code projects the states on free atoms' orbitals, made orthogonal by Löwdin's method, and our own script averages over energy, so counts and shares are approximate.", "A shell's centre is the mean energy of the middle 80% of its filled states, over all its element's atoms, and its marks are the means around their 10% and 90% points. Its count includes its share of the bonds, so a formally empty shell has one too.", "What a shell has below the lowest energy that is counted, as in the 2s bands of N, O and F, is left out, so its count can be short.", "Energies are from the Fermi level, and states are counted down to −12 eV, or −17 for Ba 5p and Sb 5s. A shell may have gaps between its marks, so its centre is a mean and needn't be a level. Weight in a distant band can pull a mark far out, and the centre too.", "Densities of states are of both spins, and are converged to about 5%, except beside narrow peaks and in dips. Those at the Fermi level are averaged over about 0.1 eV, so beside a steep edge they take in its tail.", "The rest of the states lies in shells that aren't named, such as most elements' outer s, or in no orbital, as between the atoms. Most metals' empty p shells aren't projected on, so their neighbours' counts and shares take in part of that weight.", "The empty d shells of Ba and Sr are projected on for the shares, and not for the counts.", "The d shells of Ba and Sr are wide enough to take in part of the neighbours' states, so their weight at the Fermi level can be too high.", "These states are calculated without spin–orbit coupling, which would split Ba 5p and Sb 5p.", "The remaining notes are on the crystal's structure and ground state.", "r²SCAN can give a metal moments that are too large, or that the real one lacks, and can choose the wrong order."], "caution": "The crystal's structure or ground state is in some doubt; see the notes after the results.", "values": {"filled_shells": {"Ba 5p": {"electrons_per_atom": 5.9, "centre_eV": -11.1, "lower_mark_eV": -11.2, "upper_mark_eV": -11.0}, "Sb 5s": {"electrons_per_atom": 0.6, "centre_eV": -6.72, "lower_mark_eV": -8.0, "upper_mark_eV": -6.5}, "Sb 5p": {"electrons_per_atom": 1.0, "centre_eV": -3.63, "lower_mark_eV": -4.0, "upper_mark_eV": -3.2}, "O 2p": {"electrons_per_atom": 5.2, "centre_eV": -1.52, "lower_mark_eV": -3.9, "upper_mark_eV": -0.4}}, "states_at_the_fermi_level_per_eV_per_atom": 0.56, "mean_states_per_eV_per_atom_in_ranges_from_the_fermi_level": {"−1.5 to 0 eV": 1.29, "−0.3 to 0 eV": 0.55, "0 to 0.3 eV": 0.34, "0 to 1.5 eV": 0.068}, "shares_at_the_fermi_level_percent": {"O 2p": 96, "Ba 5d": 2, "the rest": 2}, "states_at_the_fermi_level_per_eV_per_atom_of_its_element": {"Ba 5d": 0.064, "Sr 4d": 0.019, "Sb 5s": 0.0, "Sb 5p": 0.005, "O 2p": 0.89}}, "structure": {"cell": {"a": 8.698}, "sites": [["Ba", "8c", 0.25, 0.25, 0.25], ["Sr", "4a", 0, 0, 0], ["Sb", "4b", 0.5, 0.5, 0.5], ["O", "24e", 0.2731, 0, 0]], "relaxed_in": "r²SCAN", "starting_structure": "a calculated one from the Open Quantum Materials Database"}, "ground_state": {"method": "r²SCAN", "program": "our DFT code", "energy_above_hull_meV_per_atom": 61, "magnetic_order": "ferromagnetic"}, "notes_on_the_results": {"notes": ["Within 1.5 eV of the Fermi level the density of states, per eV and atom and averaged over about 0.1 eV, is highest (1.90) at −1.15 eV. It stays above half of that from −1.58 to −0.38 eV, which reaches beyond those 1.5 eV. Within 1.5 eV of the Fermi level it is lowest (0.000) at the upper end of that range.", "The remaining notes are on the crystal's structure and ground state.", "The crystal's carriers and moments are those of holes in its anions' p bands. A functional without exact exchange spreads such holes too far, and so can a hybrid on the same symmetric structure. A real crystal would probably trap them, on single anions or in bonds between two, and not be a magnetic metal."]}, "run_times": {"this_property": ["Our DFT code, r²SCAN single point with density of states, 2 runs (10 atoms, 7×7×7 k-mesh, 13×13×13 k-mesh for the density of states, spin-polarised): 18 to 22 s each on 16 vCPUs (Intel Xeon).", "Of these, the runs added for the analysis of the shells (methods run: r²SCAN) used 5.9 vCPU-minutes.", "Of these, the runs added for the analysis of the Fermi level (methods run: r²SCAN) used 4.8 vCPU-minutes.", "A calculation may also rest on runs that weren't added for it."]}}